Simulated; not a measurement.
{"formula": "NbPS6", "space_group": "I4_1/acd", "property": "relaxed structure and formation energy", "method": {"name": "r²SCAN+rVV10", "program": "dft"}, "notes": ["A learned potential took the relaxation's first steps, and DFT finished it. No distortion of lower symmetry was looked for, except any that an order of spins or orbitals brings, so the crystal may be unstable against one.", "The hull is built from a list of measured and predicted phases of these elements, in the same method. Most of those were relaxed by a learned potential and then loosely by DFT, which in a few left the potential's cell as it was.", "In our tests the cohesive energies of 22 transition metals missed by 0.4 eV per atom on average, and a compound carries its elements' errors in proportion.", "A label such as S1 counts that element's sites, in the structure's order.", "The formation energy is relative to bcc Nb, black P (measured enthalpies usually start from red P or else from white P, which lies higher) and orthorhombic S₈.", "Our list of phases has no other structure of this formula, so none was compared."], "caution": "Some of these results are doubtful; see the notes after them.", "structure": {"origin_choice": 2, "cell": {"a": 15.948, "c": 13.201}, "sites": [["Nb", "16f", 0.0757, 0.3257, 0.125], ["P", "16e", 0.4307, 0, 0.25], ["S", "32g", 0.0012, 0.0304, 0.6255], ["S", "32g", 0.0439, 0.2041, 0.0015], ["S", "32g", 0.1454, 0.1025, 0.768]], "relaxed_in": "r²SCAN+rVV10", "before_relaxation": {"source": "a guess, made by putting other elements into another crystal's structure, and relaxing or resizing it with learned potentials", "space_group": "I4_1/acd", "origin_choice": 2, "cell": {"a": 16.02, "c": 13.398}, "sites": [["Nb", "16f", 0.075, 0.325, 0.125], ["P", "16e", 0.429, 0, 0.25], ["S", "32g", 0.0023, 0.0313, 0.6276], ["S", "32g", 0.044, 0.205, 0.0016], ["S", "32g", 0.1457, 0.1026, 0.7658]]}}, "values": {"formation_energy_eV_per_atom": -0.611, "energy_above_hull_meV_per_atom": 1, "cohesive_energy_eV_per_atom": 4.21, "band_gap_eV": 0.65, "gap_is_direct": true, "least_direct_gap_eV": 0.65, "density_g_per_cm3": 2.5, "volume_Å3_per_atom": 26.23, "magnetic_order": "none", "dimensions_of_bonding": 3, "is_polar": false, "nearest_neighbours_Å": {"P–S": 2.03, "S–S": 2.03, "Nb–S": 2.47}, "neighbours": {"Nb": "8 S (2 at 2.47, 2 at 2.55 and 4 at 2.58 Å)", "P": "4 S (2 at 2.03 and 2 at 2.05 Å)", "S1": "1 P at 2.03 Å and 1 Nb at 2.58 Å (P–S–Nb 88°)", "S2": "1 S at 2.03 Å and 2 Nb at 2.55 and 2.58 Å", "S3": "1 P at 2.05 Å and 1 Nb at 2.47 Å (P–S–Nb 91°)"}, "shortest_distances_of_other_pairs_Å": {"Nb–Nb": 3.42}, "lowest_mixture_of_other_formulas": [{"formula": "Nb2PS10", "space_group": "P2_12_12", "share_of_atoms": 0.542, "formation_energy_eV_per_atom": -0.686, "structure_is_from": "the Materials Project"}, {"formula": "NbP2S8", "space_group": "P-4n2", "share_of_atoms": 0.458, "formation_energy_eV_per_atom": -0.526, "structure_is_from": "the Materials Project"}], "energy_above_that_mixture_meV_per_atom": 1}, "notes_on_the_results": {"notes": ["With a gap as narrow as this crystal's, r²SCAN+rVV10 can put the wrong valley lowest, as it does in Ge.", "Through its 8 S, Nb shares a face with 1 Nb, and edges with 2 P. Through its 4 S, P shares edges with 2 Nb.", "The relaxed crystal is itself among the listed phases, one built by analogy with a form of TaPS₆.", "No moments survive from a start with parallel spins.", "The band gap is direct, at Γ.", "At its size, the gap in r²SCAN+rVV10 is typically 20 to 40% too narrow, by our tests, and can be under half the real one."], "on_the_method": {"known_error": "On compounds with a large volume per atom in our tests, it missed measured formation enthalpies by 0.06 eV per atom and volumes by 1.7% on average. Its competing phases and elements may have used any of our builds. Put on one zero, their energies agreed within 0.13 meV per atom in nine of ten, but about one magnetic run in fifty ended in another state."}}, "run_times": {"relaxation_and_ground_state": ["The learned potential PET-MAD, first guess at the structure, which DFT may not use (64 atoms): 14 s on 4 vCPUs (AMD EPYC).", "r²SCAN+rVV10 single point, 3 runs (64 atoms): from 14 s (3×3×3 k-mesh) to 24 s (32 k-points) on 16 vCPUs (AMD EPYC), summing to 61 s.", "r²SCAN+rVV10 relaxation (64 atoms, 3×3×3 k-mesh, 7 steps): 37 s on 16 vCPUs (AMD EPYC).", "r²SCAN+rVV10 single point with band energies, 2 runs (64 atoms, 3×3×3 k-mesh): 17 s (bands at 3 k-points) and 30 s (bands at 13 k-points) on 16 vCPUs (AMD EPYC).", "Together these used 40 vCPU-minutes."]}}